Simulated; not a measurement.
{"material": "amorphous B₄₆Si₄₀C₁₄ at 2.492 g/cm³", "family": "covalent amorphous films", "design": {"base": "B", "second": "C", "second_percent": 14, "third": "Si", "third_percent": 40, "fourth": null, "fourth_percent": 0, "packing": 102}, "nominal_atomic_percent": {"B": 46.0, "C": 14.0, "Si": 40.0}, "method": "One cell of this glass, which learned potentials quenched from the melt and DFT then relaxed. One cell's values scatter about the glass's. Springs hindered gas molecules from forming while it was hot, and where there is Si they also hinder any O from bonding to C or H. The density is an input. So fast a quench leaves far more dangling bonds than a real film has, and the composition may really crystallise or unmix. VASP then calculated the cells in r²SCAN+rVV10 at one k-point, without spin. A cell counts as relaxed if no force is over 0.15 eV/Å. A learned potential proposes how the ions follow a strain or a field, and directions in which it slides are pinned. That can leave one cell's modulus a fifth too high. The moduli are Voigt's averages, an upper bound. Neighbours are counted within 0.4 Å of the sum of their covalent radii but not across four-membered rings, and their means are over the atoms other than hydrogen. The mean bond length averages each kind of bond's median, and leaves out bonds to hydrogen. The formation energy is from the elements' crystals and molecules, whose runs had their own cutoff and k-meshes, with no correction. The electrons' responses are plain r²SCAN's. The spectrum is of independent electrons on a finer mesh, with the empty bands raised by HSE06's shift. The index is at 633 nm, from ε∞ in a finite field, with that spectrum's dispersion. A defect's absorption can pull a cell's index below √ε∞.", "check_against_measurements": {"summary": "Against measurements on deposited films, at their measured densities, this method's mean error, and its root-mean-square error in a change, were: Young's modulus 15% high and 31% (9 cases, and 4 with no value); index 31% high and 76% (10 cases, and 7 with no value); dielectric constant κ 4% low and 23% (13 cases, and 1 with no value). Over amorphous materials of all sorts, they were 1% high and 2% for 50 bond lengths, and 1% high and 13% for 53 coordination numbers. The index did no better than predicting no change. No formation energy or thermal conductivity was compared.", "properties": {"Young's modulus": {"bar": "missed, with an error in a change of 31%, against a bar of 22% and 143% for predicting no change", "least_change_taken_as_resolved": "37%"}, "dielectric constant κ": {"bar": "missed, with an error in a change of 23%, against a bar of 15% and 40% for predicting no change", "least_change_taken_as_resolved": "27%"}, "mean bond length": {"bar": "missed, with an error in a change of 2.7% among films, against a bar of 2% and 22% for predicting no change", "least_change_taken_as_resolved": "4%"}, "mean coordination number": {"bar": "missed, with an error in a change of 13% (15% among films), against a bar of 10% and 69% for predicting no change", "least_change_taken_as_resolved": "17%"}}, "failed": {"refractive index": "an error in a change of 76%, against a bar of 3.5% and 18% for predicting no change"}}, "atoms_in_the_cell": {"B": 46, "C": 14, "Si": 40}, "density_g_per_cm3": 2.492, "youngs_modulus_gpa": 206.077, "mean_coordination": 4.58, "mean_bond_length_angstrom": 1.975, "formation_energy_ev_per_atom": 0.297, "pressure_gpa": -3.164, "bulk_modulus_gpa": 119.676, "shear_modulus_gpa": 84.945, "failures": [], "structure_from_the_learned_potential": {"cubic_cell_side_angstrom": 10.603, "positions_angstrom": {"B": [[0.178, 7.669, 1.458], [2.988, 4.705, 3.632], [3.53, 1.364, 2.915], [2.801, 2.411, 7.19], [1.428, 2.001, 1.6], [1.332, 8.826, 2.227], [8.792, 4.77, 0.479], [4.024, 3.2, 9.757], [10.399, 9.045, 4.981], [4.997, 7.038, 9.195], [8.248, 1.086, 5.194], [1.889, 10.23, 1.339], [6.827, 2.703, 7.887], [0.198, 7.367, 10.377], [9.465, 2.355, 0.574], [8.174, 7.097, 6.877], [8.646, 2.825, 7.565], [9.31, 8.004, 4.351], [7.448, 3.663, 6.532], [9.313, 7.487, 9.511], [6.146, 5.815, 9.071], [5.528, 0.564, 2.142], [10.283, 9.329, 2.073], [1.411, 0.881, 9.324], [7.649, 0.237, 6.649], [6.254, 1.13, 7.279], [2.979, 6.394, 1.47], [2.004, 8.151, 7.558], [0.582, 9.692, 3.616], [9.114, 1.255, 6.824], [8.207, 8.878, 9.314], [1.684, 7.194, 2.439], [9.209, 6.446, 8.099], [1.957, 3.912, 10.188], [9.416, 3.704, 9.987], [9.405, 9.667, 3.65], [3.729, 2.537, 0.655], [3.233, 5.63, 5.284], [9.2, 8.168, 7.919], [6.541, 1.049, 5.541], [7.268, 2.615, 5.096], [3.902, 5.193, 2.306], [8.915, 2.685, 5.745], [7.875, 1.268, 8.082], [6.018, 2.605, 6.283], [10.122, 5.022, 7.782]], "C": [[0.688, 5.027, 6.821], [2.274, 3.08, 0.912], [10.492, 1.862, 1.594], [3.807, 1.345, 4.459], [10.117, 3.15, 4.677], [1.222, 0.512, 3.681], [4.54, 1.872, 1.814], [7.997, 1.661, 0.657], [9.712, 3.639, 8.478], [1.535, 1.899, 6.451], [2.115, 0.833, 2.44], [1.428, 10.357, 10.432], [2.837, 4.093, 4.992], [8.725, 0.544, 3.747]], "Si": [[2.885, 4.086, 8.338], [7.187, 3.575, 3.328], [1.693, 8.591, 9.671], [10.164, 5.575, 1.778], [5.178, 6.281, 5.509], [5.908, 8.861, 9.233], [4.616, 8.512, 4.871], [3.184, 6.656, 8.411], [1.096, 3.564, 5.693], [8.366, 6.445, 4.987], [3.198, 9.442, 6.525], [0.195, 9.019, 6.97], [6.805, 7.451, 1.612], [0.403, 0.769, 7.452], [2.267, 0.659, 5.232], [8.903, 7.9, 2.439], [3.746, 7.725, 0.124], [0.57, 2.761, 9.295], [6.839, 5.574, 7.122], [1.857, 4.677, 1.863], [7.25, 3.424, 0.649], [7.718, 6.306, 10.264], [0.776, 7.456, 4.26], [6.47, 5.952, 3.533], [5.858, 3.847, 9.276], [10.271, 1.61, 3.473], [8.354, 0.362, 9.848], [3.445, 6.848, 3.524], [7.452, 8.938, 7.29], [9.332, 4.622, 3.821], [10.323, 0.122, 0.587], [1.678, 5.958, 10.209], [5.221, 3.667, 1.996], [5.264, 0.179, 4.22], [1.67, 6.483, 6.279], [3.302, 1.477, 8.908], [4.079, 2.771, 5.656], [5.456, 9.379, 1.002], [4.785, 10.551, 8.0], [7.482, 1.115, 2.373]]}}, "structure_relaxed_by_dft": {"cubic_cell_side_angstrom": 10.603, "positions_angstrom": {"B": [[0.042, 7.513, 1.61], [3.255, 4.685, 3.734], [3.524, 1.365, 2.876], [2.923, 2.461, 7.271], [1.391, 1.854, 1.597], [1.241, 8.785, 2.182], [8.701, 4.727, 0.498], [3.956, 3.429, 9.853], [10.417, 9.007, 5.061], [5.016, 7.075, 9.179], [8.235, 1.146, 5.207], [1.866, 10.191, 1.349], [6.852, 2.781, 7.906], [0.17, 7.36, 10.422], [9.555, 2.269, 0.544], [8.37, 7.329, 6.546], [8.677, 2.889, 7.58], [9.119, 8.0, 4.793], [7.511, 3.733, 6.514], [9.314, 7.478, 9.471], [6.219, 5.897, 8.933], [5.552, 0.524, 2.132], [10.146, 9.216, 2.195], [1.425, 0.858, 9.349], [7.652, 0.324, 6.66], [6.263, 1.206, 7.297], [2.912, 6.424, 1.541], [2.048, 8.185, 7.611], [0.5, 9.629, 3.668], [9.133, 1.309, 6.835], [8.186, 8.889, 9.239], [1.628, 7.197, 2.551], [9.288, 6.533, 7.942], [2.138, 3.932, 10.135], [9.377, 3.716, 9.995], [9.296, 9.634, 3.778], [3.62, 2.228, 0.472], [3.304, 5.713, 5.293], [9.274, 8.261, 7.932], [6.534, 1.117, 5.554], [7.29, 2.679, 5.081], [3.868, 5.095, 2.262], [8.958, 2.709, 5.757], [7.899, 1.342, 8.097], [6.047, 2.698, 6.295], [10.16, 5.056, 7.792]], "C": [[0.891, 4.961, 7.009], [2.207, 2.875, 0.826], [10.474, 1.743, 1.641], [3.812, 1.414, 4.433], [10.192, 3.119, 4.712], [1.229, 0.416, 3.734], [4.499, 1.725, 1.686], [8.017, 1.651, 0.648], [9.756, 3.703, 8.513], [1.623, 1.924, 6.508], [2.125, 0.748, 2.476], [1.334, 10.352, 10.457], [2.852, 4.141, 5.021], [8.7, 0.545, 3.799]], "Si": [[2.441, 4.367, 8.121], [7.253, 3.678, 3.326], [1.651, 8.593, 9.727], [10.18, 5.445, 1.762], [5.256, 6.41, 5.473], [5.972, 8.886, 9.263], [4.622, 8.591, 4.819], [3.245, 6.685, 8.408], [1.13, 3.529, 5.721], [8.237, 6.204, 4.786], [3.253, 9.462, 6.559], [0.297, 9.067, 7.03], [6.808, 7.373, 1.564], [0.418, 0.837, 7.438], [2.313, 0.67, 5.257], [8.741, 7.814, 2.748], [3.746, 7.722, 0.128], [0.51, 2.696, 9.416], [6.98, 5.725, 6.971], [1.867, 4.572, 1.588], [7.271, 3.377, 0.957], [7.771, 6.287, 10.192], [0.752, 7.376, 4.377], [6.165, 5.823, 3.327], [5.723, 3.989, 9.087], [10.285, 1.537, 3.511], [8.338, 0.386, 9.834], [3.487, 6.867, 3.519], [7.508, 9.018, 7.24], [9.426, 4.504, 3.764], [10.236, 10.591, 0.691], [1.736, 6.021, 10.284], [4.904, 3.606, 1.22], [5.28, 0.239, 4.211], [1.72, 6.52, 6.312], [3.325, 1.49, 8.997], [4.118, 2.806, 5.685], [5.516, 9.352, 1.04], [4.821, 0.001, 8.047], [7.489, 1.048, 2.356]]}}, "run_times": ["melt and quenches on learned NEPs in LAMMPS, and an anneal on PET-MAD-S 1.6, 6 runs (100 atoms): 2,712 to 5,836 s each on 4 vCPUs (AMD EPYC, Intel Xeon).", "r²SCAN+rVV10 relaxation in VASP, 6 runs (100 atoms): 272 to 1,242 s each on 16 vCPUs (AMD EPYC, Intel Xeon).", "r²SCAN response to a field in VASP, with no result, 3 runs: 44 to 2,544 s each on 16 vCPUs (AMD EPYC, Intel Xeon).", "r²SCAN+rVV10 elastic constants in VASP, 6 runs (100 atoms): 727 to 1,568 s each on 16 vCPUs (AMD EPYC, Intel Xeon).", "HSE06 levels in VASP, 4 runs (100 atoms): 65 to 171 s each on 16 vCPUs (AMD EPYC, Intel Xeon).", "r²SCAN optical spectrum in VASP, 4 runs (100 atoms): 261 to 359 s each on 16 vCPUs (AMD EPYC, Intel Xeon).", "r²SCAN response to a field in VASP (100 atoms): 1,464 s on 16 vCPUs (AMD EPYC).", "r²SCAN+rVV10 force constants in VASP (100 atoms): 391 s on 16 vCPUs (AMD EPYC)."]}